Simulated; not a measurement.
{"formula": "Cs3As5O9", "space_group": "P31m", "property": "surface energy and band edges", "of": {"face": "(1 1 -2 0)", "terminations": ["half a plane of Cs, with 2 O at 0.11 Å beneath it as cut", "half a plane of Cs, with As at 0.66 Å beneath it as cut"]}, "method": {"name": "r²SCAN on a slab", "program": "dft"}, "notes": ["The cut leaves half of one plane on each side, and a face that ends in a whole plane can have very different values.", "The cut breaks 10.0 Cs–O (3.04 to 3.39 Å), 2.2 As–O (1.86 Å) and 2.2 Cs–As (3.94 Å) bonds per nm², for the two new faces together.", "The slab's two sides differ, so its energy and stress are their means, and any pair of numbers is in the order of the terminations.", "The slab is bare and stoichiometric. A learned potential (PET-OMat) chose its cut.", "The remaining notes are on the crystal's structure and ground state.", "The gap in r²SCAN is typically 20 to 30% too narrow, by our tests."], "caution": "Some of these results are doubtful; see the notes after them.", "structure": {"cell": {"a": 8.586, "c": 6.039}, "sites": [["Cs", "3c", 0.3703, 0, 0], ["As", "2b", "1/3", "2/3", 0.473], ["As", "3c", 0.7385, 0, 0.5046], ["O", "3c", 0.6822, 0, 0.2386], ["O", "6d", 0.1839, 0.7123, 0.629]], "relaxed_in": "r²SCAN", "starting_structure": "a measured one from the Crystallography Open Database", "slab": {"atoms": 170, "thickness_A": 21.5, "surface_cell": {"a": 12.08, "b": 14.87, "gamma": 90.0}}}, "values": {"mean_surface_energy_J_per_m2": null, "ionisation_energy_eV": null, "electron_affinity_eV": null}, "ground_state": {"method": "r²SCAN", "program": "dft", "energy_above_hull_meV_per_atom": 0, "magnetic_order": "none"}, "notes_on_the_results": {"notes": ["Those differ slightly, which adds to the error of any difference between the runs, and can by itself fail a check.", "As cut, the slab has an electric field inside, from a polar cut or from charge that passes between its sides, and it wasn't relaxed. Another termination of this face needn't have one. Such a field tilts a slab's levels, and makes its energy depend on its thickness. So its figures are unreliable, and none is given as a value."], "on_the_method": {"known_error": "None applies, since it gives no value."}}, "run_times": {"this_property": ["The learned potential PET-OMat, first guess at the structure, which DFT may not use (17 atoms): 13 s on 4 vCPUs (AMD EPYC).", "The learned potential PET-OMat, screening and relaxations of candidate slabs, 5 runs (at most 128 atoms): from 2.2 min (1 face) to 12 min (13 faces) on 16 vCPUs, summing to 31 min.", "r²SCAN single point, 15 runs: from 15 s (34 atoms, 24 k-points) to 11 min (170 atoms, 20 k-points, cell with vacuum) on 16 vCPUs (AMD EPYC), summing to 40 min.", "r²SCAN single point, 6 runs: from 20 s (17 atoms, 36 k-points) to 39 s (34 atoms, 16 k-points) on 4 vCPUs (AMD EPYC), summing to 2.8 min.", "r²SCAN relaxation in a fixed cell, 3 runs (cell with vacuum): from 71 s (51 atoms, 6 k-points, 9 steps) to 84 s (85 atoms, 6 k-points, 9 steps) on 16 vCPUs (AMD EPYC), summing to 3.9 min.", "r²SCAN single point (102 atoms, 6 k-points, cell with vacuum): 6.6 min on 16 vCPUs (AMD EPYC).", "r²SCAN single point (102 atoms, 28 k-points, cell with vacuum): 13 min on 32 vCPUs (AMD EPYC).", "r²SCAN single point with band energies (85 atoms, 8 k-points, bands at 14 k-points, cell with vacuum): 2.2 min on 16 vCPUs (AMD EPYC).", "r²SCAN single point with band energies, 2 runs (17 atoms, bands at 1 k-point): 10 s (12 k-points) and 11 s (24 k-points) on 4 vCPUs (AMD EPYC).", "HSE06 single point with band energies (17 atoms, 12 k-points, bands at 1 k-point): 13 s on 16 vCPUs (AMD EPYC).", "HSE06 single point (51 atoms, 2 k-points, cell with vacuum): 45 s on 16 vCPUs (AMD EPYC).", "Together these used 30 vCPU-hours.", "These runs were for 6 cuts of its faces together."]}}